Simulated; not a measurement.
{"formula": "Sn5O(PO4)6", "space_group": "R-3", "property": "large polarons", "method": {"name": "r²SCAN, by Fröhlich's model and Feynman's solution of it, from the band masses, the Born charges and the vibrations at Γ", "program": "dft", "known_error": "In our tests on six simple semiconductors and halides, the electrons' coupling lay within 20% of the value that follows from measurements in five (listed by Devreese, arXiv:cond-mat/0004497) and was half of it in CuCl (whose measured phonon we took from memory), and holes, edges of d or f bands and compounds of Pb, Bi or Po weren't tested."}, "notes": ["Spin–orbit coupling is left out. Where an edge is made of the levels of Sn, other than s levels, it can change that carrier's mass severalfold, and the other values change with the mass.", "Masses are in electron masses, at the polar phonons' energy from each band edge, and α is the Fröhlich coupling. The model leaves out short-range forces, which can trap a carrier whatever its α.", "The remaining notes are on the crystal's structure and ground state.", "The gap in r²SCAN is typically 20 to 30% too narrow, by our tests."], "caution": "Some of these results are doubtful; see the notes after them.", "values": {"electron_frohlich_coupling": 5.16, "electron_polaron_binding_meV": 237, "electron_polaron_mass_m_e": 4.2, "hole_frohlich_coupling": 13.1, "hole_polaron_binding_meV": null, "hole_polaron_mass_m_e": null, "mean_longitudinal_polar_phonon_meV": 42}, "structure": {"cell": {"a": 8.389, "c": 26.364}, "sites": [["Sn", "3a", 0, 0, 0], ["Sn", "6c", 0, 0, 0.1739], ["Sn", "6c", 0, 0, 0.4287], ["P", "18f", 0.0269, 0.2939, 0.9103], ["O", "3b", 0, 0, 0.5], ["O", "18f", 0.0363, 0.8027, 0.4035], ["O", "18f", 0.0858, 0.8661, 0.7805], ["O", "18f", 0.087, 0.8587, 0.1285], ["O", "18f", 0.0848, 0.2278, 0.9566]], "relaxed_in": "r²SCAN", "starting_structure": "a calculated one from the Materials Project"}, "ground_state": {"method": "r²SCAN", "program": "dft", "energy_above_hull_meV_per_atom": 58, "magnetic_order": "none"}, "notes_on_the_results": {"notes": ["ε∞ is 2.58 and ε₀ is 7.92, and 1/ε∞ − 1/ε₀, as a mean over directions, is 0.258. The longitudinal polar modes that screen most lie between 5 and 148 meV. One mean stands for them only roughly.", "Electrons, at Γ: the conductivity mass is 0.95, and α uses ⟨√m⟩² = 0.95. Summed over the polar modes, α is 5.16, and with a mean phonon of 42 meV the length √(ħ/2mω) is 9.7 Å. The polaron is bound by 237 meV, and its mass is 4.2.", "Holes, at Γ: the conductivity mass is 6.1, and α uses ⟨√m⟩² = 5.9, over 2 bands. Summed over the polar modes, α is 13.09, and with a mean phonon of 42 meV the length √(ħ/2mω) is 3.9 Å. The polaron is bound by 886 meV, and its mass is 3700. The bands' mixing, which is left out, would make the polaron heavier. By direction and band, the masses run from about 2.6 to 17 or more, so one mass stands for them only roughly. The polaron's binding and mass count as no value, since so strongly coupled a carrier may well trap itself and hop, which a large polaron's model doesn't describe."]}, "run_times": {"this_property": ["r²SCAN DFPT Γ-point phonons, permittivity and Born charges with their ground state (36 atoms, 25 k-points, further k-points of its own for the field's response): 87 s on 16 vCPUs (AMD EPYC).", "r²SCAN single point with band energies (36 atoms, 25 k-points, bands at 77 k-points): 27 s on 16 vCPUs (Intel Xeon).", "Together these used 30 vCPU-minutes."]}}